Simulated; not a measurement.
{"formula": "MnRhAu2", "space_group": "P4/mmm", "property": "relaxed structure and formation energy", "method": {"name": "r²SCAN", "program": "our DFT code", "known_error": "On magnetic metals in our tests, it missed measured formation enthalpies by 0.08 eV per atom and volumes by 2% on average. Its competing phases and elements may have used any of our builds. Put on one zero, their energies agreed within 0.13 meV per atom in nine of ten, but about one magnetic run in fifty ended in another state."}, "notes": ["A learned potential took the relaxation's first steps, and DFT finished it. No distortion of lower symmetry was looked for, except any that an order of spins or orbitals brings, so the crystal may be unstable against one.", "The values with spin–orbit coupling rest on a further run, with no atom moved and the spins started along c. All the others leave it out. In our tests on six compounds, our DFT code and VASP differed by 0.01 eV per atom on average in the coupling's effect on the formation energy.", "The hull is built from a list of measured and predicted phases of these elements, in the same method. Most of those were relaxed by a learned potential and then loosely by DFT, which in a few left the potential's cell as it was.", "In our tests the cohesive energies of 22 transition metals missed by 0.4 eV per atom on average, and a compound carries its elements' errors in proportion.", "The states at the Fermi level are averaged over about 0.1 eV.", "The formation energy is relative to antiferromagnetic δ-Mn (lower in r²SCAN than its usual form), fcc Rh and fcc Au.", "Our list of phases has no other structure of this formula, so none was compared.", "r²SCAN can give a metal moments that are too large, or that the real one lacks, and can choose the wrong order."], "values": {"formation_energy_eV_per_atom": -0.224, "energy_above_hull_meV_per_atom": 13, "cohesive_energy_eV_per_atom": 4.1, "band_gap_eV": 0.0, "states_at_fermi_level_per_eV_per_atom": 0.54, "unenhanced_sommerfeld_coefficient_mJ_per_K2_per_mol_of_atoms": 1.26, "density_g_per_cm3": 14.52, "volume_Å3_per_atom": 15.78, "magnetic_order": "antiferromagnetic", "kind_of_order_is_decided_in_this_method": true, "net_moment_μB_per_formula_unit": 0.0, "formation_energy_with_spin_orbit_eV_per_atom": -0.243, "band_gap_with_spin_orbit_eV": 0.0, "states_at_fermi_level_with_spin_orbit_per_eV_per_atom": 0.55, "dimensions_of_bonding": 3, "is_polar": false, "nearest_neighbours_Å": {"Au–Au": 2.8, "Mn–Rh": 2.8}, "neighbours": {"Mn": "4 Rh at 2.80 Å and 8 Au at 2.82 Å [cuboctahedron]", "Rh": "4 Mn at 2.80 Å and 8 Au at 2.82 Å [cuboctahedron]", "Au": "4 Au at 2.80 Å, 4 Mn at 2.82 Å and 4 Rh at 2.82 Å [cuboctahedron]"}, "shortest_distances_of_other_pairs_Å": {"Mn–Mn": 3.96, "Rh–Rh": 3.96}, "lowest_mixture_of_other_formulas": [{"formula": "MnAu4", "space_group": "I4/m", "share_of_atoms": 0.556, "formation_energy_eV_per_atom": -0.199, "structure_is_from": "the Materials Project"}, {"formula": "MnRh7", "space_group": "Fm-3m", "share_of_atoms": 0.222, "formation_energy_eV_per_atom": -0.129, "structure_is_by_analogy": true}, {"formula": "Mn2RhAu", "space_group": "I4/mmm", "share_of_atoms": 0.222, "formation_energy_eV_per_atom": -0.437, "structure_is_from": "our own calculations"}], "energy_above_that_mixture_meV_per_atom": 13}, "structure": {"cell": {"a": 3.961, "c": 4.024}, "sites": [["Mn", "1a", 0, 0, 0], ["Rh", "1c", 0.5, 0.5, 0], ["Au", "2e", 0, 0.5, 0.5]], "relaxed_in": "r²SCAN", "before_relaxation": {"source": "a calculated one from the Alexandria database", "space_group": "P4/mmm", "cell": {"a": 3.968, "c": 4.094}, "sites": [["Mn", "1a", 0, 0, 0], ["Rh", "1c", 0.5, 0.5, 0], ["Au", "2e", 0, 0.5, 0.5]]}}, "run_times": {"relaxation_and_ground_state": ["The learned potential PET-OMat, first guess at the structure, which DFT may not use (4 atoms): 15 s on 4 vCPUs (AMD EPYC).", "Our DFT code, r²SCAN single point, 12 runs (spin-polarised): from 7 s (4 atoms, 128 k-points) to 27 s (8 atoms, 648 k-points) on 4 vCPUs (AMD EPYC), summing to 2.2 min.", "Our DFT code, r²SCAN relaxation (4 atoms, 588 k-points, spin-polarised, 5 steps): 13 s on 4 vCPUs (AMD EPYC).", "Our DFT code, r²SCAN relaxation, 2 runs (spin-polarised): 10 s (4 atoms, 3,168 k-points, 5 steps) and 15 s (8 atoms, 648 k-points, 4 steps) on 16 vCPUs (AMD EPYC).", "Our DFT code, r²SCAN single point with band energies (8 atoms, 648 k-points, bands at 164 k-points, spin-polarised): 20 s on 16 vCPUs (AMD EPYC).", "Our DFT code, r²SCAN single point with density of states (8 atoms, 144 k-points, 1,152-point k-mesh for the density of states, spin-polarised): 10 s on 16 vCPUs (AMD EPYC).", "Our DFT code, r²SCAN+SOC single point with density of states (8 atoms, 144 k-points, 1,152-point k-mesh for the density of states): 25 s on 16 vCPUs (AMD EPYC).", "Together these used 32 vCPU-minutes."]}}